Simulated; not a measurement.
{"formula": "Ag2HgGeTe2S2", "space_group": "C2", "property": "point defect", "of": {"defect": "Sb on Ge's site"}, "method": {"name": "HSE06 supercell at one k-point, with the atoms held where r²SCAN+rVV10 left them after a search in PBEsol, and corrected for its size", "program": "VASP 6.6.1, with our DFT code for the band gap and the permittivities, and pydefect 0.10.1 for the correction", "known_error": "Twenty donors' levels were 0.13 eV from measured ones on average, but the eight deeper than 0.1 eV were 0.3 off and the worst 1.2."}, "notes": ["Charges from +1 to −1 were calculated, in a supercell of 48 atoms whose images lie 11.2 Å apart. There, at one mean-value k-point, away from Γ, VASP relaxed eleven defect structures with PBEsol, and then, with r²SCAN+rVV10, the best at each charge that the defect held. A relaxation stops, often at its first step in the second functional, once it is predicted to gain under 4 meV more in the first or 8 meV in the second, and that gain is counted. One that runs out of steps may have up to 50 meV left. The size correction (after Kumagai and Oba) uses a static permittivity of 12.4 to 16.5 by axis, from our DFT code's perturbation theory with r²SCAN. That functional gives this crystal a direct gap of only 0.45 eV, so the permittivity is a rough one, from a coarse k-mesh that avoids the points of high symmetry.", "Only the nearest neighbours are listed, so longer bonds may be left out.", "The remaining notes are on the crystal's structure and ground state.", "r²SCAN+rVV10 puts Cu's and Ag's filled d levels too high, so such a compound's gap is typically 0.6 to 1.1 eV too narrow, and can close.", "With spin–orbit coupling a gap in r²SCAN+rVV10 is usually too narrow, so it needn't be nearer the real one than the gap without."], "caution": "Some of these results are doubtful; see the notes after them.", "structure": {"cell": {"a": 13.286, "b": 5.929, "c": 5.912, "beta": 114.69}, "sites": [["Ag", "4c", 0.245, 0, 0.3191], ["Hg", "2a", 0, 0.4226, 0], ["Ge", "2b", 0, 0.9197, 0.5], ["Te", "4c", 0.139, 0.1829, 0.8427], ["S", "4c", 0.1063, 0.7268, 0.3582]], "relaxed_in": "r²SCAN+rVV10", "starting_structure": "a calculated one from the Open Quantum Materials Database"}, "values": {"host_band_gap_eV": 0.86, "stable_charges": [1, 0], "further_charges_may_be_stable": true, "transition_levels": [{"charges": "+1/0", "above_valence_band_eV": null, "below_conduction_band_eV": null}]}, "ground_state": {"method": "r²SCAN+rVV10", "program": "our DFT code", "energy_above_hull_meV_per_atom": 47, "magnetic_order": "none"}, "notes_on_the_results": {"notes": ["VASP then ran HSE06 on three of the defect's structures and on the perfect cell, with the atoms held. Those are the states that were stable in r²SCAN or might become so, and the hybrid hasn't tested any other charge. The valence-band top is the perfect cell's highest level, moved by r²SCAN's step from its k-point to the true top, and the gap of 0.9 eV is HSE06's by our DFT code. These values leave out spin–orbit coupling, which narrows the ground state's gap by 0.11 eV.", "As the Fermi level rises through the gap, the defect's charge goes from +1 to 0. (+1/0) isn't settled: at a charge of 0, not every starting structure settled in the search for a distortion that traps its electron. It isn't known whether the defect can turn negative.", "Counting from the valence-band top, the study from r²SCAN+rVV10's energies, in the same gap, has (+1/−1) at 0.72 eV.", "At a charge of +1, it has 2 S at 2.40 Å and 2 Te at 2.80 Å, where Ge had 2 S at 2.24 Å and 2 Te at 2.61 Å.", "These further numbers aren't settled. By HSE06's own states, at +1, 0 and −1, (+1/0) lies 0.07 eV inside the conduction band."]}, "run_times": {"this_property": ["Our DFT code, r²SCAN single point, 2 runs (8 atoms): 6 s (48 k-points) and 11 s (200 k-points) on 4 vCPUs.", "Our DFT code, r²SCAN single point with band energies, 4 runs (8 atoms): from 11 s (120 k-points, bands at 10 k-points) to 35 s (120 k-points, bands at 179 k-points) on 4 vCPUs (Intel Xeon), summing to 83 s.", "Our DFT code, HSE06 single point with band energies (8 atoms, 75 k-points, bands at 3 k-points): 81 s on 16 vCPUs (AMD EPYC).", "Our DFT code, HSE06 single point (8 atoms, 75 k-points): 70 s on 16 vCPUs (AMD EPYC).", "Our DFT code, r²SCAN DFPT permittivity and Born charges with their ground state (8 atoms, 42 k-points): 4.3 min on 4 vCPUs (Intel Xeon 6975P-C).", "Our DFT code, r²SCAN DFPT Γ-point phonons with their ground state (8 atoms, 42 k-points): 33 min on 4 vCPUs (Intel Xeon 6975P-C).", "pydefect, finite-size charge corrections, 16 runs: 2 to 3 s each on 4 vCPUs (AMD EPYC), summing to 45 s.", "Its runs, timed or not, include those on the perfect crystal, and the semilocal search for the defect's structures."]}}